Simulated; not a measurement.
{"formula": "Ba3MgSb2O9", "space_group": "P6_3/mmc", "property": "relaxed structure and ground state", "method": {"name": "r²SCAN+rVV10", "program": "dft", "spin_orbit_shift_from": {"band gap": "r²SCAN+rVV10+SOC", "formation energy": "r²SCAN+rVV10+SOC"}, "in_general": "The crystal is relaxed with density functional theory in a plane-wave PAW code, using r²SCAN+rVV10, with spin. That is r²SCAN, a meta-GGA functional, with the nonlocal rVV10 term for dispersion forces. DFT starts from a learned potential's guess (PET-MAD or PET-OMat) where that lies near the starting structure, and from the starting structure too where the guess goes far. A few collinear magnetic orders are tried wherever a moment survives, and the relaxation keeps the starting symmetry unless such an order lowers it. All this is at 0 K, for perfectly ordered crystals, without zero-point energy, spin–orbit coupling or a Hubbard U."}, "structure": {"cell": {"a": 5.833, "c": 14.401}, "sites": [["Ba", "2b", 0, 0, 0.25], ["Ba", "4f", "1/3", "2/3", 0.0894], ["Mg", "2a", 0, 0, 0], ["Sb", "4f", "1/3", "2/3", 0.651], ["O", "6h", 0.5177, 0.0354, 0.25], ["O", "12k", 0.1687, 0.3374, 0.5836]], "relaxed_in": "r²SCAN+rVV10", "starting_structure": "a measured one from the Crystallography Open Database", "before_relaxation": {"space_group": "P6_3/mmc", "cell": {"a": 5.844, "c": 14.409}, "sites": [["Ba", "2b", 0, 0, 0.25], ["Ba", "4f", "1/3", "2/3", 0.0911], ["Mg", "2a", 0, 0, 0], ["Sb", "4f", "1/3", "2/3", 0.6507], ["O", "6h", 0.5192, 0.0384, 0.25], ["O", "12k", 0.1695, 0.339, 0.5839]]}}, "values": {"volume_Å3_per_atom": 14.15, "density_g_per_cm3": 6.45, "formation_energy_eV_per_atom": -2.612, "cohesive_energy_eV_per_atom": 5.26, "band_gap_eV": 3.85, "least_direct_gap_eV": 3.85, "formation_energy_with_spin_orbit_eV_per_atom": -2.607, "band_gap_with_spin_orbit_eV": 3.86, "magnetic_order": "none"}, "measured": ["Measured at an unlisted temperature: a = 5.844 Å and c = 14.409 Å (Lufaso et al., Chemistry of Materials, 2005; COD 4000604). The relaxed volume is 0.4% smaller. In the measured cell, the relaxed fractional coordinates put every atom within 0.03 Å of its measured place."], "notes_on_the_results": {"notes": ["Relaxed Ba₃MgSb₂O₉: space group P6_3/mmc, 30 atoms in the primitive cell, 14.15 Å³ per atom, 6.45 g/cm³", "Neighbours: Ba1 has 12 O (6 at 2.92 and 6 at 2.94 Å) [BaO₁₂ anticuboctahedron]. Ba2 has 12 O (6 at 2.92, 3 at 2.97 and 3 at 2.99 Å) [BaO₁₂ cuboctahedron]. Mg has 6 O at 2.09 Å [MgO₆ octahedron]. Sb has 6 O (3 at 1.93 and 3 at 2.07 Å) [SbO₆ octahedron, angles 78 to 97°]. O1 has 2 Sb at 2.07 Å (87° apart) and 4 Ba (2 at 2.92 and 2 at 2.97 Å). O2 has 1 Sb at 1.93 Å, 1 Mg at 2.09 Å and 4 Ba (2 at 2.92, 1 at 2.94 and 1 at 2.99 Å). The shortest Sb–Sb distance is 2.85 Å, Ba–Sb 3.46 Å and Ba–Mg 3.60 Å.", "Formation energy: −2.612 eV per atom, from bcc Ba (space group Im-3m), hcp Mg (space group P6_3/mmc), rhombohedral Sb (space group R-3m) and O₂ molecules.", "Magnetism: no moments survive from a start with parallel spins.", "Band gap (r²SCAN+rVV10): 3.85 eV, direct, at Γ.", "Band gap in r²SCAN+rVV10, with spin–orbit coupling: 3.86 eV, against 3.85 eV without it. With it the gap is direct, or nearly so.", "In r²SCAN+rVV10 the coupling raises the formation energy by 0.005 eV per atom, to −2.607."]}, "run_times": {"this_calculation": ["r²SCAN+rVV10 single point, 2 runs (30 atoms, 32 k-points): 18 s and 55 s (spin-polarised) on 4 vCPUs (Intel Xeon).", "r²SCAN+rVV10 single point (30 atoms, 147 k-points): 16 s on 16 vCPUs (Intel Xeon).", "r²SCAN+rVV10 relaxation (30 atoms, 32 k-points, 7 steps): 14 s on 16 vCPUs (AMD EPYC).", "r²SCAN+rVV10 single point with band energies (30 atoms, 32 k-points, bands at 40 k-points): 19 s on 16 vCPUs (Intel Xeon).", "r²SCAN+rVV10 single point with band energies (30 atoms, 32 k-points, bands at 3 k-points): 19 s on 4 vCPUs (Intel Xeon).", "r²SCAN+rVV10+SOC single point with band energies (30 atoms, 32 k-points, bands at 7 k-points): 16 s on 16 vCPUs (AMD EPYC).", "Together these used 23 vCPU-minutes."]}}